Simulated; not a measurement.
{"formula": "EuV2PoO8", "space_group": "I-4m2", "property": "Mössbauer parameters", "of": {"nucleus": "151Eu"}, "method": {"name": "r²SCAN", "program": "dft", "known_error": "In our tests its isomer shifts missed 26 measured ones by 1.3 mm/s on average, of a range of 14."}, "notes": ["The parameters are for atoms at rest. Velocities are for the γ ray of 21.54 keV. The coupling is eQVzz, for the ground level's tabulated quadrupole moment Q of +903 mb (Stone, IAEA, INDC(NDS)-0833, 2021).", "The isomer shift is against EuF₃, from the density at the nucleus by a straight line that is fitted to the measured shifts of 26 sites. It spreads the shifts of Eu(II) about half as widely again as they are measured. For Eu(III) it has held only in oxides and a fluoride. Beside Cl and Br, r²SCAN left that ion partly divalent, and its shift 4 mm/s too low. We haven't compared this nucleus's calculated couplings with measured ones.", "Spin–orbit coupling is left out, which can move the gradients at and beside Eu and Po. In our tests it moved some heavy elements' by next to nothing, and Bi's in Bi₂Se₃ by over half.", "The gradients are those of the magnetic state, whose order, uneven filling of the orbitals or slight distortion can give a site a gradient or an asymmetry that the structure's symmetry forbids.", "The remaining notes are on the crystal's structure and ground state.", "One compound that might be among its lowest competing phases, V₂Po₄O₉ (structure by analogy, space group Pnma, with 120 atoms in its primitive cell), went uncalculated, so the energy above the hull may be too low.", "Nearly all the compounds of Po from which the hull is built are copies of like elements' compounds, so a missing competing phase is likelier than usual.", "r²SCAN puts Eu's filled 4f levels too high, which narrows the gap of a compound of divalent Eu or closes it, and its volume can be 5% too small. It also binds trivalent Eu too weakly, by about 0.6 eV for each Eu atom beyond its usual error, in our test against measurement.", "Beside the open 4f shell of trivalent Ce, Eu or Yb, the gap in r²SCAN usually opens at the 4f levels, and was 4 to 8 times too narrow in our tests on five oxides.", "With spin–orbit coupling a gap in r²SCAN is usually too narrow, so it needn't be nearer the real one than the gap without.", "r²SCAN can choose the wrong magnetic order, or give one to a crystal that really has none."], "caution": "The crystal's structure or ground state is in some doubt; see the notes after the results.", "values": {"sites": {"Eu": {"isomer_shift_mm_per_s": -6.7, "quadrupole_coupling_mm_per_s": null}}}, "structure": {"cell": {"a": 7.253, "c": 6.347}, "sites": [["Eu", "2a", 0, 0, 0], ["V", "2b", 0, 0, 0.5], ["V", "2c", 0, 0.5, 0.25], ["Po", "2d", 0, 0.5, 0.75], ["O", "8i", 0.1882, 0, 0.3337], ["O", "8i", 0.3234, 0, 0.9312]], "relaxed_in": "r²SCAN", "starting_structure": "a guess, made by putting other elements into another crystal's structure, with its cell estimated from like compounds, by learned potentials and a fit to DFT's volumes"}, "ground_state": {"method": "r²SCAN", "program": "dft", "energy_above_hull_meV_per_atom": 11, "magnetic_order": "ferromagnetic"}, "notes_on_the_results": {"notes": ["At Eu the calculation gives a quadrupole coupling eQVzz of +16.06 mm/s, from Vzz = +12.8 along c and η = 0, with Vzz in 10²¹ V/m².", "No quadrupole coupling is given as a value, since the f shell isn't half full, and this calculation can't be relied on for which of its orbitals are filled.", "No hyperfine field is given, since in our tests at Eu and Gd its contact part was 3 to 8 times the whole measured field.", "The remaining notes are on the crystal's structure and ground state.", "Its Eu has a moment of about 6 μB, which marks it as trivalent, or nearly so. The real trivalent ion has no moment in its ground state, since its orbital moment, which is left out here, cancels its spin. r²SCAN also puts its one empty majority-spin 4f level at or just above the Fermi level, which closes any real gap or makes it far too narrow."]}, "run_times": {"this_property": ["r²SCAN single point with electric field gradients (12 atoms, 8×8×8 k-mesh, spin-polarised): 43 s on 16 vCPUs (Intel Xeon)."]}}